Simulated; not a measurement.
{"formula": "Ba6AuP3", "space_group": "P2_1/m", "property": "Mössbauer parameters", "of": {"nucleus": "197Au"}, "method": {"name": "r²SCAN+rVV10", "program": "dft", "known_error": "Those of linear gold(I) were 11 to 38% too small, and those of square-planar gold(III) up to 1.9 mm/s off, most of all where the measured one is near zero."}, "notes": ["Spin–orbit coupling is left out, which can move the gradients at and beside Au. In our tests it moved some heavy elements' by next to nothing, and Bi's in Bi₂Se₃ by over half.", "Where the asymmetry is near 1, the signs and Vzz's axis say little.", "The line was fitted to shifts from −1.47 to +2.45 mm/s, so one outside that range may be further off."], "caution": "The crystal's structure or ground state is in some doubt; see the notes after the results.", "structure": {"cell": {"a": 12.753, "b": 4.726, "c": 13.513, "beta": 108.76}, "sites": [["Ba", "2e", 0.0275, 0.25, 0.391], ["Ba", "2e", 0.0961, 0.25, 0.9371], ["Ba", "2e", 0.3793, 0.25, 0.5475], ["Ba", "2e", 0.5835, 0.25, 0.9127], ["Ba", "2e", 0.6874, 0.25, 0.2439], ["Ba", "2e", 0.7604, 0.25, 0.7163], ["Au", "2e", 0.4452, 0.25, 0.3148], ["P", "2e", 0.0694, 0.25, 0.1703], ["P", "2e", 0.3375, 0.25, 0.9156], ["P", "2e", 0.8173, 0.25, 0.4918]], "relaxed_in": "r²SCAN+rVV10", "starting_structure": "a calculated one from the Alexandria database"}, "values": {"sites": {"Au": {"isomer_shift_mm_per_s": null, "quadrupole_splitting_mm_per_s": 2.9, "Vzz_1e21_V_per_m2": 23.8, "asymmetry": 0.99}}}, "ground_state": {"method": "r²SCAN+rVV10", "program": "dft", "energy_above_hull_meV_per_atom": 71, "magnetic_order": "none"}, "notes_on_the_results": {"notes": ["The parameters are for atoms at rest. Velocities are for the γ ray of 77.3 keV. The splitting has the sign of eQVzz, for the ground level's tabulated quadrupole moment Q of +547 mb (Stone, IAEA, INDC(NDS)-0833, 2021).", "At Au the isomer shift comes out as +7.26 mm/s.", "At Au the asymmetry is so near 1 that the quadrupole splitting and Vzz have no sign.", "By Löwdin's projections in the DFT code, Au's d orbitals hold 9.72 electrons, and dxy + dx²−y² − (dxz + dyz)/2 − dz² is 0.00, with z along the axis of Vzz. These counts move charge from anions to cations, so they compare only between sites with like neighbours, and to about 0.03 electron. A positive imbalance makes Vzz more positive, but uneven p orbitals, which aren't counted, often outweigh it.", "The isomer shift is against a source in Pt, from the density at the nucleus by a straight line that is fitted to the measured shifts of 12 sites. It misses those by nearly a fifth of their range, so the shift isn't given as a value.", "The remaining notes are on the crystal's structure and ground state.", "In r²SCAN+rVV10, a gap as narrow as this crystal's is often half the real one, or less."]}, "run_times": {"this_property": ["r²SCAN+rVV10 single point with electric field gradients (20 atoms, 56 k-points): 82 s on 4 vCPUs (Intel Xeon).", "r²SCAN+rVV10 single point (20 atoms, 56 k-points): 24 s on 16 vCPUs (AMD EPYC).", "Together these used 12 vCPU-minutes."]}}